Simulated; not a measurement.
{"formula": "Ta2Nb2C3", "space_group": "C2/m", "property": "plasma frequency and Fermi velocity", "method": {"name": "r²SCAN", "program": "The DFT code and BoltzTraP2 26.3.1", "known_error": "In our tests on 28 metals, its plasma frequencies missed the measured ones by 13% in the median and were mostly too high, most of all in the magnets Fe and FeSn, at 1.7 and 2.6 times the measured."}, "notes": ["BoltzTraP2 interpolated the bands from 704 irreducible k-points. The sums over the Fermi surface are at 300 K, without spin–orbit coupling. The plasma frequency is Drude's, unscreened. All electrons are taken to have one mean free path λ, which isn't calculated. Correlations that make electrons heavier are left out."], "values": {"plasma_frequency_eV": 4.37, "rms_fermi_velocity_1e5_m_per_s": 4.87, "resistivity_times_mean_free_path_1e-16_ohm_m2": 13.3, "lowest_plasma_frequency_eV": 3.91, "highest_plasma_frequency_eV": 4.75, "resistivity_times_mean_free_path_along_best_axis_1e-16_ohm_m2": 11.8, "resistivity_times_mean_free_path_along_worst_axis_1e-16_ohm_m2": 16.9}, "structure": {"cell": {"a": 10.377, "b": 3.159, "c": 5.423, "beta": 100.8}, "sites": [["Ta", "4i", 0.1304, 0, 0.3692], ["Nb", "4i", 0.3746, 0, 0.1207], ["C", "2a", 0, 0, 0], ["C", "4i", 0.2541, 0, 0.7493]], "relaxed_in": "r²SCAN", "starting_structure": "a calculated one from the Alexandria database"}, "ground_state": {"method": "r²SCAN", "program": "dft", "energy_above_hull_meV_per_atom": 30, "magnetic_order": "none"}, "notes_on_the_results": {"notes": ["The plasma frequency is 4.75 eV along b, 4.42 at 8° from [10−1] and 3.91 at 28° from [101], with a root mean square of 4.37. On their own k-mesh, these sums have 0.38 states per eV and atom at the Fermi level.", "The resistivity times λ is 11.8 × 10⁻¹⁶ Ω m² at 6° from [10−1], 12.3 along b and 16.9 at 29° from [101], with a harmonic mean of 13.3.", "The remaining notes are on the crystal's structure and ground state.", "Another structure of this formula, one from Alexandria in space group C2/m too but with its atoms arranged differently, lies 21 meV per atom below the crystal."]}, "run_times": {"this_property": ["r²SCAN single point with band energies, 3 runs (7 atoms, 600 k-points): from 9 s (bands at 257 k-points) to 11 s (bands at 704 k-points) on 16 vCPUs (AMD EPYC), summing to 30 s.", "BoltzTraP2, band interpolation and Boltzmann transport, 2 runs (7 atoms, 4 bands): 6 s (257 irreducible k-points) and 8 s (704 irreducible k-points) on 4 vCPUs (AMD EPYC).", "Together these used 8.9 vCPU-minutes."]}}